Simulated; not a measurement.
{"formula": "NaAlSi2O6", "space_group": "C2/c", "property": "Seebeck coefficient against doping and temperature", "of": {"carriers": "holes"}, "method": {"name": "Boltzmann equation at a constant relaxation time, on r²SCAN's bands with spin–orbit coupling", "program": "The DFT code and BoltzTraP2 26.3.1", "known_error": "In our only tests with gaps over 1 eV in r²SCAN, on three oxides and TiCoSb, whose gaps reach 2.2 eV, it fell short of all 14 measured coefficients, typically by a third."}, "notes": ["BoltzTraP2 interpolated the bands from 156 k-points that symmetry leaves distinct, and misses further points near the edges by about 1 meV.", "Each mass is that of one parabolic band with as many holes and the same conductivity or Seebeck coefficient.", "The values without an axis are for grains of all orientations side by side. In so low a symmetry the axes are the conductivity's principal ones, which are found anew at each doping and temperature.", "While one sign of carrier conducts, the coefficient depends on how the relaxation time changes with energy, and not on its length. The second set of values has scattering in proportion to the density of states, which in doped crystals missed measurements by more, nearly always falling short, and sometimes had the wrong sign.", "Doping only moves the Fermi level in the static crystal's bands, which is crude at 10²¹ per cm³. Phonon drag and polarons are left out, and whether the crystal can be so doped or so heated isn't calculated.", "The remaining notes are on the crystal's structure and ground state.", "The gap in r²SCAN is typically 20 to 30% too narrow, by our tests."], "caution": "Some of these results are doubtful; see the notes after them.", "values": {"net_doping_per_cm3": [1e+18, 1e+19, 1e+20, 1e+21], "seebeck_coefficient_microvolt_per_K": {"300 K": [727, 529, 336, 172], "600 K": [845, 647, 450, 258], "900 K": [890, 691, 493, 296]}, "seebeck_coefficient_with_scattering_by_density_of_states_microvolt_per_K": {"300 K": [622, 424, 230, 65], "600 K": [755, 557, 360, 176], "900 K": [832, 633, 436, 245]}, "seebeck_coefficient_by_axis_microvolt_per_K": {"best conducting": {"300 K": [717, 519, 326, 163], "600 K": [835, 636, 439, 248], "900 K": [882, 684, 486, 290]}, "second": {"300 K": [738, 540, 348, 189], "600 K": [852, 653, 456, 262], "900 K": [886, 688, 489, 291]}, "third": {"300 K": [745, 547, 352, 180], "600 K": [867, 669, 471, 280], "900 K": [912, 713, 515, 318]}}, "conductivity_over_relaxation_time_1e18_per_ohm_m_s": {"300 K": [0.0053, 0.053, 0.52, 4.2], "600 K": [0.0032, 0.032, 0.32, 3.0], "900 K": [0.0025, 0.025, 0.25, 2.4]}, "conductivity_over_relaxation_time_by_axis_1e18_per_ohm_m_s": {"best conducting": {"300 K": [0.0095, 0.095, 0.92, 7.3], "600 K": [0.0053, 0.053, 0.53, 4.8], "900 K": [0.0039, 0.039, 0.39, 3.8]}, "second": {"300 K": [0.0038, 0.037, 0.37, 3.1], "600 K": [0.0025, 0.025, 0.25, 2.4], "900 K": [0.002, 0.02, 0.2, 1.9]}, "third": {"300 K": [0.0027, 0.027, 0.26, 2.3], "600 K": [0.0019, 0.019, 0.19, 1.8], "900 K": [0.0016, 0.016, 0.16, 1.6]}}, "fermi_level_below_the_valence_band_top_eV": {"300 K": [-0.15, -0.09, -0.03, 0.04], "600 K": [-0.38, -0.26, -0.14, -0.02], "900 K": [-0.63, -0.46, -0.28, -0.09]}, "conductivity_mass_in_electron_masses": {"300 K": [5.3, 5.3, 5.5, 6.7], "600 K": [8.7, 8.7, 8.8, 9.4], "900 K": [11, 11, 11, 12]}, "seebeck_mass_in_electron_masses": {"300 K": [6.1, 6.1, 6.3, 7.5], "600 K": [7.6, 7.6, 7.7, 7.8], "900 K": [7.2, 7.2, 7.2, 7.1]}, "highest_power_factor_over_relaxation_time_1e10_W_per_m_K2_s": {"300 K": 13, "600 K": 20, "900 K": 21}, "doping_at_that_power_factor_per_cm3": {"300 K": 1e+21, "600 K": 1e+21, "900 K": 1e+21}, "seebeck_coefficient_at_that_power_factor_microvolt_per_K": {"300 K": 172, "600 K": 258, "900 K": 296}, "gap_of_these_bands_eV": 6.35}, "structure": {"cell": {"a": 9.431, "b": 8.562, "c": 5.228, "beta": 107.63}, "sites": [["Na", "4e", 0, 0.1995, 0.25], ["Al", "4e", 0, 0.5936, 0.25], ["Si", "8f", 0.2093, 0.0936, 0.7716], ["O", "8f", 0.1092, 0.4237, 0.1284], ["O", "8f", 0.1385, 0.2635, 0.7055], ["O", "8f", 0.1463, 0.0075, 0.9935]], "relaxed_in": "r²SCAN", "starting_structure": "a measured one from the Crystallography Open Database"}, "ground_state": {"method": "r²SCAN", "program": "dft", "energy_above_hull_meV_per_atom": 0, "magnetic_order": "none"}, "notes_on_the_results": {"notes": ["The holes are so heavy that they may hop rather than move in bands, which the calculation assumes.", "The bands have a gap of 6.35 eV, against a gap of 6.35 eV without spin–orbit coupling.", "Within 0.3 eV of their top, the valence bands have maxima at Γ (one valley), at the zone-boundary point k = (1, 0, 0) (one valley, 0.09 eV lower), at the zone-boundary point k = (0, 0, 0.5) (one valley, 0.11 eV lower), at a point near k = (0.37, 0, 0.04) (2 valleys, 0.16 eV lower) and further off at other points. Here k is in the reciprocal axes of the conventional cell. Valleys with a barrier of under 15 meV between them count as one.", "The highest power factor is sought among the dopings of 10¹⁷ to 10²¹ per cm³ that give the coefficient the carriers' own sign, and leave the Fermi level within 0.5 eV of the gap. At 300, 600 and 900 K it is still rising at one of those limits.", "The remaining notes are on the crystal's structure and ground state.", "Learned potentials relaxed some other structures of this formula and put them higher, and DFT didn't calculate them, so one may still be lower."]}, "run_times": {"this_property": ["r²SCAN+SOC single point with band energies, 3 runs (20 atoms, 48 k-points): from 14 s (bands at 42 k-points) to 19 s (bands at 78 k-points) on 16 vCPUs (AMD EPYC), summing to 52 s.", "BoltzTraP2, band interpolation and Boltzmann transport (20 atoms, 11 bands, 156 irreducible k-points): 7 s on 4 vCPUs (AMD EPYC).", "BoltzTraP2, band interpolation and search for valleys (20 atoms, 11 bands, 156 irreducible k-points): 3 s on 4 vCPUs (AMD EPYC).", "Together these used 15 vCPU-minutes."]}}